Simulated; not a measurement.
{"formula": "Rb2CuCl3", "space_group": "Pnma", "property": "infrared spectrum", "method": {"name": "r²SCAN+rVV10, from the harmonic vibrations at Γ and the Born charges, with the response to a field in r²SCAN", "program": "dft", "known_error": "In our tests of r²SCAN on 200 measured infrared and Raman lines of 41 crystals, half of the frequencies were within 1.6% and nine in ten within 7%, soft ones worst, but no intensity was compared with a measurement."}, "notes": ["By symmetry, the optical modes are 12Ag + 6B1g + 12B2g + 6B3g, seen in Raman spectra alone; 11B1u + 5B2u + 11B3u, seen in infrared spectra alone; and 6Au, seen in neither.", "Only a few kinds of bond are examined in naming a mode's motion, so it may also stretch others.", "The lines are at their harmonic, transverse frequencies. Stability away from Γ wasn't calculated. Intensities are areas, averaged over directions and for a mole of the formula as it's written. A relative one has the largest as 100, and is null where symmetry forbids the line. Brackets give the direction of the field that is absorbed. Only the main shares of the kinetic energy are given.", "The remaining notes are on the crystal's structure and ground state.", "r²SCAN binds monovalent Cu in halides too weakly against divalent Cu and the metal, by 0.3 to 0.5 eV for each Cu atom in our tests against measurement. So it makes the real CuCl, CuBr and CuI unstable, and halides with less Cu too stable.", "r²SCAN+rVV10 puts Cu's and Ag's filled d levels too high, so such a compound's gap is typically 1 to 2 eV too narrow, and can close."], "caution": "Some of these results are doubtful; see the notes after them.", "values": {"infrared_active_lines": 27, "strongest_line_cm-1": 123, "its_intensity_km_per_mol": 123, "total_intensity_km_per_mol": 448, "highest_polar_longitudinal_frequency_cm-1": 236, "lines": [{"frequency_cm-1": 33, "symmetry": "B1g", "relative_intensity": null, "raman_active": true, "kinetic_energy": "Rb 60%, Cl 30%"}, {"frequency_cm-1": 34, "symmetry": "B3g", "relative_intensity": null, "raman_active": true, "kinetic_energy": "Cu 50%, Rb 27%, Cl 23%"}, {"frequency_cm-1": 40, "symmetry": "Ag", "relative_intensity": null, "raman_active": true, "kinetic_energy": "Rb 45%, Cu 30%, Cl 25%"}, {"frequency_cm-1": 46, "symmetry": "B1u (∥ c)", "relative_intensity": 0, "raman_active": false, "kinetic_energy": "Rb 46%, Cu 31%, Cl 23%"}, {"frequency_cm-1": 47, "symmetry": "Au", "relative_intensity": null, "raman_active": false, "kinetic_energy": "Cu 63%, Cl 19%, Rb 18%"}, {"frequency_cm-1": 49, "symmetry": "B3g", "relative_intensity": null, "raman_active": true, "kinetic_energy": "Rb 80%, Cl 20%"}, {"frequency_cm-1": 49, "symmetry": "B3u (∥ a)", "relative_intensity": 0, "raman_active": false, "kinetic_energy": "Rb 66%, Cl 22%"}, {"frequency_cm-1": 49, "symmetry": "Au", "relative_intensity": null, "raman_active": false, "kinetic_energy": "Rb 62%, Cu 20%, Cl 18%"}, {"frequency_cm-1": 50, "symmetry": "B1g", "relative_intensity": null, "raman_active": true, "kinetic_energy": "Cu 73%"}, {"frequency_cm-1": 52, "symmetry": "Ag", "relative_intensity": null, "raman_active": true, "kinetic_energy": "Rb 40%, Cl 32%, Cu 28%"}, {"frequency_cm-1": 53, "symmetry": "B2u (∥ b)", "relative_intensity": 1, "raman_active": false, "kinetic_energy": "Cu 57%, Rb 30%"}, {"frequency_cm-1": 57, "symmetry": "B2g", "relative_intensity": null, "raman_active": true, "kinetic_energy": "Rb 51%, Cu 28%, Cl 21%"}, {"frequency_cm-1": 62, "symmetry": "Ag", "relative_intensity": null, "raman_active": true, "kinetic_energy": "Rb 69%, Cl 20%"}, {"frequency_cm-1": 63, "symmetry": "Au", "relative_intensity": null, "raman_active": false, "kinetic_energy": "Rb 83%, Cl 16%"}, {"frequency_cm-1": 65, "symmetry": "B2g", "relative_intensity": null, "raman_active": true, "kinetic_energy": "Cu 56%, Rb 27%, Cl 17%"}, {"frequency_cm-1": 67, "symmetry": "B3g", "relative_intensity": null, "raman_active": true, "kinetic_energy": "Rb 49%, Cu 37%"}, {"frequency_cm-1": 67, "symmetry": "B3u (∥ a)", "relative_intensity": 0, "raman_active": false, "kinetic_energy": "Cu 56%, Cl 23%, Rb 20%"}, {"frequency_cm-1": 69, "symmetry": "B1u (∥ c)", "relative_intensity": 0, "raman_active": false, "kinetic_energy": "Rb 61%, Cu 24%, Cl 16%"}, {"frequency_cm-1": 71, "symmetry": "B2g", "relative_intensity": null, "raman_active": true, "kinetic_energy": "Cu 43%, Rb 37%, Cl 20%"}, {"frequency_cm-1": 73, "symmetry": "B1g", "relative_intensity": null, "raman_active": true, "kinetic_energy": "Rb 99%"}, {"frequency_cm-1": 74, "symmetry": "Ag", "relative_intensity": null, "raman_active": true, "kinetic_energy": "Rb 53%, Cu 35%"}, {"frequency_cm-1": 76, "symmetry": "B2u (∥ b)", "relative_intensity": 0, "raman_active": false, "kinetic_energy": "Rb 89%"}, {"frequency_cm-1": 76, "symmetry": "B2g", "relative_intensity": null, "raman_active": true, "kinetic_energy": "Rb 65%, Cl 21%"}, {"frequency_cm-1": 82, "symmetry": "B1u (∥ c)", "relative_intensity": 2, "raman_active": false, "kinetic_energy": "Cu 52%, Rb 32%, Cl 16%"}, {"frequency_cm-1": 82, "symmetry": "B2g", "relative_intensity": null, "raman_active": true, "kinetic_energy": "Rb 86%"}, {"frequency_cm-1": 83, "symmetry": "B3u (∥ a)", "relative_intensity": 6, "raman_active": false, "kinetic_energy": "Rb 54%, Cu 31%"}, {"frequency_cm-1": 87, "symmetry": "B3u (∥ a)", "relative_intensity": 0, "raman_active": false, "kinetic_energy": "Rb 87%"}, {"frequency_cm-1": 89, "symmetry": "Ag", "relative_intensity": null, "raman_active": true, "kinetic_energy": "Rb 55%, Cu 34%"}, {"frequency_cm-1": 89, "symmetry": "B3u (∥ a)", "relative_intensity": 1, "raman_active": false, "kinetic_energy": "Rb 64%, Cu 24%"}, {"frequency_cm-1": 94, "symmetry": "B1u (∥ c)", "relative_intensity": 0, "raman_active": false, "kinetic_energy": "Rb 85%"}, {"frequency_cm-1": 101, "symmetry": "B1u (∥ c)", "relative_intensity": 5, "raman_active": false, "kinetic_energy": "Rb 83%"}, {"frequency_cm-1": 102, "symmetry": "Ag", "relative_intensity": null, "raman_active": true, "kinetic_energy": "Rb 87%"}, {"frequency_cm-1": 102, "symmetry": "B2g", "relative_intensity": null, "raman_active": true, "kinetic_energy": "Rb 90%"}, {"frequency_cm-1": 112, "symmetry": "Au", "relative_intensity": null, "raman_active": false, "kinetic_energy": "Cl 81%, Rb 15%"}, {"frequency_cm-1": 113, "symmetry": "B2u (∥ b)", "relative_intensity": 0, "raman_active": false, "kinetic_energy": "Cl 100%"}, {"frequency_cm-1": 114, "symmetry": "B1g", "relative_intensity": null, "raman_active": true, "kinetic_energy": "Cl 100%"}, {"frequency_cm-1": 118, "symmetry": "B3g", "relative_intensity": null, "raman_active": true, "kinetic_energy": "Cl 75%, Rb 24%"}, {"frequency_cm-1": 121, "symmetry": "B1g", "relative_intensity": null, "raman_active": true, "kinetic_energy": "Cl 70%, Rb 26%"}, {"frequency_cm-1": 122, "symmetry": "Au", "relative_intensity": null, "raman_active": false, "kinetic_energy": "Cl 80%, Rb 20%"}, {"frequency_cm-1": 123, "symmetry": "B2u (∥ b)", "relative_intensity": 100, "raman_active": false, "kinetic_energy": "Cl 68%, Rb 30%"}, {"frequency_cm-1": 124, "symmetry": "B3g", "relative_intensity": null, "raman_active": true, "kinetic_energy": "Cl 80%, Rb 20%"}, {"frequency_cm-1": 125, "symmetry": "B1u (∥ c)", "relative_intensity": 1, "raman_active": false, "kinetic_energy": "Cl 88%"}, {"frequency_cm-1": 129, "symmetry": "Ag", "relative_intensity": null, "raman_active": true, "kinetic_energy": "Cl 78%"}, {"frequency_cm-1": 133, "symmetry": "B2g", "relative_intensity": null, "raman_active": true, "kinetic_energy": "Cl 92%"}, {"frequency_cm-1": 134, "symmetry": "B3u (∥ a)", "relative_intensity": 3, "raman_active": false, "kinetic_energy": "Cl 74%, Rb 16%"}, {"frequency_cm-1": 138, "symmetry": "Ag", "relative_intensity": null, "raman_active": true, "kinetic_energy": "Cl 75%"}, {"frequency_cm-1": 138, "symmetry": "B1u (∥ c)", "relative_intensity": 89, "raman_active": false, "kinetic_energy": "Cl 68%, Rb 19%"}, {"frequency_cm-1": 148, "symmetry": "B3u (∥ a)", "relative_intensity": 74, "raman_active": false, "kinetic_energy": "Cl 72%, Rb 23%"}, {"frequency_cm-1": 149, "symmetry": "Ag", "relative_intensity": null, "raman_active": true, "kinetic_energy": "Cl 76%, Rb 18%"}, {"frequency_cm-1": 153, "symmetry": "B3u (∥ a)", "relative_intensity": 4, "raman_active": false, "kinetic_energy": "Cl 83%"}, {"frequency_cm-1": 155, "symmetry": "B1u (∥ c)", "relative_intensity": 5, "raman_active": false, "kinetic_energy": "Cl 88%"}, {"frequency_cm-1": 158, "symmetry": "B2g", "relative_intensity": null, "raman_active": true, "kinetic_energy": "Cl 84%, Rb 15%"}, {"frequency_cm-1": 161, "symmetry": "B2g", "relative_intensity": null, "raman_active": true, "kinetic_energy": "Cl 83%"}, {"frequency_cm-1": 164, "symmetry": "B3u (∥ a)", "relative_intensity": 4, "raman_active": false, "kinetic_energy": "Cl 85%"}, {"frequency_cm-1": 168, "symmetry": "B1u (∥ c)", "relative_intensity": 0, "raman_active": false, "kinetic_energy": "Cl 86%"}, {"frequency_cm-1": 169, "symmetry": "Ag", "relative_intensity": null, "raman_active": true, "kinetic_energy": "Cl 90%"}, {"frequency_cm-1": 170, "symmetry": "B2g", "relative_intensity": null, "raman_active": true, "kinetic_energy": "Cl 77%"}, {"frequency_cm-1": 179, "symmetry": "B3g", "relative_intensity": null, "raman_active": true, "kinetic_energy": "Cl 87%", "motion": "stretches Cu–Cl"}, {"frequency_cm-1": 179, "symmetry": "B2u (∥ b)", "relative_intensity": 28, "raman_active": false, "kinetic_energy": "Cl 87%", "motion": "stretches Cu–Cl"}, {"frequency_cm-1": 180, "symmetry": "Au", "relative_intensity": null, "raman_active": false, "kinetic_energy": "Cl 86%", "motion": "stretches Cu–Cl"}, {"frequency_cm-1": 181, "symmetry": "B1g", "relative_intensity": null, "raman_active": true, "kinetic_energy": "Cl 86%", "motion": "stretches Cu–Cl"}, {"frequency_cm-1": 215, "symmetry": "B1u (∥ c)", "relative_intensity": 5, "raman_active": false, "kinetic_energy": "Cl 80%, Cu 19%", "motion": "stretches Cu–Cl"}, {"frequency_cm-1": 215, "symmetry": "B3u (∥ a)", "relative_intensity": 30, "raman_active": false, "kinetic_energy": "Cl 79%, Cu 19%", "motion": "stretches Cu–Cl"}, {"frequency_cm-1": 219, "symmetry": "Ag", "relative_intensity": null, "raman_active": true, "kinetic_energy": "Cl 81%, Cu 18%", "motion": "stretches Cu–Cl"}, {"frequency_cm-1": 219, "symmetry": "B2g", "relative_intensity": null, "raman_active": true, "kinetic_energy": "Cl 78%, Cu 21%", "motion": "stretches Cu–Cl"}, {"frequency_cm-1": 231, "symmetry": "Ag", "relative_intensity": null, "raman_active": true, "kinetic_energy": "Cl 94%", "motion": "stretches Cu–Cl"}, {"frequency_cm-1": 232, "symmetry": "B3u (∥ a)", "relative_intensity": 0, "raman_active": false, "kinetic_energy": "Cl 94%", "motion": "stretches Cu–Cl"}, {"frequency_cm-1": 233, "symmetry": "B2g", "relative_intensity": null, "raman_active": true, "kinetic_energy": "Cl 93%", "motion": "stretches Cu–Cl"}, {"frequency_cm-1": 234, "symmetry": "B1u (∥ c)", "relative_intensity": 4, "raman_active": false, "kinetic_energy": "Cl 93%", "motion": "stretches Cu–Cl"}]}, "structure": {"cell": {"a": 12.412, "b": 4.136, "c": 12.903}, "sites": [["Rb", "4c", 0.0141, 0.25, 0.1727], ["Rb", "4c", 0.1718, 0.25, 0.5273], ["Cu", "4c", 0.2559, 0.25, 0.8088], ["Cl", "4c", 0.1401, 0.25, 0.9501], ["Cl", "4c", 0.274, 0.25, 0.2223], ["Cl", "4c", 0.4353, 0.25, 0.8607]], "relaxed_in": "r²SCAN+rVV10", "starting_structure": "a calculated one from the Materials Project"}, "ground_state": {"method": "r²SCAN+rVV10", "program": "dft", "energy_above_hull_meV_per_atom": 5, "magnetic_order": "none"}, "notes_on_the_results": {"notes": ["The second strongest line, at 138 cm⁻¹, is 89% as strong as the strongest, so a small error could make them change places.", "The Born charges, as means over directions and each element's atoms, are 1.21 for Rb, 0.87 for Cu and −1.10 for Cl. A line's dipole needn't follow from the mean Born charges, since their principal values run from 0.64 to 1.15 for Cu and from −1.48 to −0.86 for Cl."]}, "run_times": {"this_property": ["r²SCAN+rVV10 finite-difference Γ-point phonons with their ground state (24 atoms, 32 k-points): 2.3 min on 16 vCPUs (AMD EPYC).", "r²SCAN DFPT permittivity and Born charges with their ground state (24 atoms, 32 k-points, further k-points of its own for the field's response): 44 s on 16 vCPUs (AMD EPYC).", "Together these used 48 vCPU-minutes."]}}